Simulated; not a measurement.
{"formula": "In2TeS5", "space_group": "P1", "property": "lattice thermal conductivity", "of": {"temperature_K": 600}, "method": {"name": "the phonons' Boltzmann equation with three-phonon, four-phonon and isotope scattering, and wave-like tunnelling between branches, on forces from r²SCAN+rVV10", "program": "The DFT code, phono3py 4.13 and FourPhonon 1.3, with our own scripts for the force constants", "known_error": "In our tests near 300 K, some in PBEsol, crystals that were too anharmonic for this method or had imaginary modes came out at 0.3 to 4 times the measured value."}, "notes": ["The crystal is taken as perfectly ordered, and any mixing of its elements on one kind of site, as in a solid solution, would usually lower the conductivity, and greatly if their masses differ widely.", "An element's sites are numbered in the order in which the structure lists them.", "Wavevectors q are in the reciprocal axes of the conventional cell.", "The values leave out spin–orbit coupling.", "The remaining notes are on the crystal's structure and ground state.", "The gap in r²SCAN+rVV10 is typically 20 to 30% too narrow, by our tests."], "caution": "Some of these results are doubtful; see the notes after them.", "values": {"conductivity_W_per_m_K": null}, "structure": {"cell": {"a": 6.708, "b": 6.809, "c": 6.78, "alpha": 112.81, "beta": 98.18, "gamma": 120.93}, "sites": [["In", "1a", 0, 0, 0], ["In", "1a", 0.2799, 0.6276, 0.8817], ["Te", "1a", 0.0025, 0.5732, 0.2922], ["S", "1a", 0.2342, 0.4301, 0.4095], ["S", "1a", 0.239, 0.9212, 0.7754], ["S", "1a", 0.3258, 0.9517, 0.2963], ["S", "1a", 0.6328, 0.6148, 0.9713], ["S", "1a", 0.8805, 0.2384, 0.8499]], "relaxed_in": "r²SCAN+rVV10", "starting_structure": "a calculated one from the Alexandria database"}, "ground_state": {"method": "r²SCAN+rVV10", "program": "dft", "energy_above_hull_meV_per_atom": 114, "magnetic_order": "none"}, "notes_on_the_results": {"notes": ["The conductivity isn't settled, since at 600 K the calculated widths of its phonons are on average 25.0% of their frequencies, counting none as over 100%, and we trust this perturbation theory only up to 8%. Without four-phonon scattering, whose calculated rates are unsure once they are so high, the mean width would be 11.8%. The fitted force constants give no imaginary phonon.", "The solution itself came to 0.37 W/(m K), as a mean over directions. That and the figures below may be far off, and count as no values. In our tests, crystals that were too anharmonic mostly came out at 0.4 to 0.9 times their measured conductivities, but CuI at 4 times. The force constants were fitted to the forces in 296 randomly displaced supercells, with Born charges found by perturbation theory with r²SCAN.", "By direction, the solution came to 0.37 W/(m K) along a, 0.41 along b and 0.41 along c, and its principal values are 0.28, 0.40 and 0.43. The lowest lies 10° from the normal to b and c.", "The heat capacity is 1.47 MJ/(m³ K). In displacements as large as classical thermal motion's, the cubic forces are 26% of the harmonic ones. The strongest bonds set that figure, which says little of a loosely held atom. Over all the modes, most of which carry little heat, the phonons' widths are on average 25.0% of their frequencies, and would be 11.8% without four-phonon scattering. Four-phonon collisions make 52% of the scattering of those that carry the heat.", "Half of the heat is carried by phonons below 23 cm⁻¹, and nine tenths below 172, in a spectrum that reaches 377 and whose widest gap runs from 144 to 164. Half is carried by free paths of over 3.3 nm, in modes that hold 0.49% of the heat capacity. Half is carried by phonons that are faster than 1.7 km/s, and half by those that live longer than 1.8 ps. These medians follow whichever modes still carry the heat, so more scattering can raise them.", "By frequency, in steps of 50 cm⁻¹ from zero, the shares of the heat are 77, 9, 4, 2, 2 and 3%, with 4% above 300. By branch, counted from the lowest at each wavevector, the first 6 carry 25, 25, 26, 2, 2 and 2%, and the other 18 together 18%.", "These are the 8 modes with the largest shares of the heat on this mesh of 1,331 wavevectors, each with its number of equivalent wavevectors, its frequency, speed and lifetime, and their joint share: branch 3 at q = (1/11, 0, 0), ×2, 17 cm⁻¹, 3.0 km/s, 10 ps, 4.2%; branch 3 at q = (1/11, −1/11, 0), ×2, 21 cm⁻¹, 4.0 km/s, 6.1 ps, 4.1%; branch 3 at q = (0, 1/11, 0), ×2, 21 cm⁻¹, 3.7 km/s, 5.2 ps, 3.1%; branch 3 at q = (1/11, 0, −1/11), ×2, 21 cm⁻¹, 3.4 km/s, 4.5 ps, 2.2%; branch 1 at q = (0, 1/11, −1/11), ×2, 9 cm⁻¹, 1.8 km/s, 15 ps, 2.1%; branch 2 at q = (1/11, −1/11, 0), ×2, 11 cm⁻¹, 2.1 km/s, 10 ps, 1.9%; branch 2 at q = (0, 0, 1/11), ×2, 10 cm⁻¹, 2.2 km/s, 7.3 ps, 1.6%; branch 2 at q = (1/11, 0, 0), ×2, 10 cm⁻¹, 1.7 km/s, 12 ps, 1.6%. The modes nearest Γ also stand for the longer waves that the mesh misses, so their shares, and those of the lowest frequencies, depend on the mesh. The four-phonon rates are sampled at random, so the lifetime and share of a mode that is scattered mostly that way can be far off.", "It would be 43% higher without four-phonon scattering, the same with one isotope of each element, and the same by relaxation times, which treat every collision as resisting the flow. Tunnelling between modes gives 69% of it, or 0.26 W/(m K), which is left out of the shares of the heat above. Our own correction for the longest sound waves, which phono3py's mesh samples poorly, gives 5% of the conductivity. In grains of 100 nm, whose walls scatter every phonon, it is 0.36 W/(m K), or 97% as much. Of the heat in those grains, tunnelling aside, half is carried below 25 cm⁻¹ and nine tenths below 187, and the lowest three branches carry 74%. With the bulk crystal's tunnelling, the conductivity within such a grain is 0.35 W/(m K) along a, 0.40 along b and 0.40 along c. Tunnelling isn't calculated again for the mean values without four-phonon scattering, with one isotope of each element and in grains, but is held at 0.26 W/(m K).", "By the fitted force constants, the lowest optical mode at Γ is 43 cm⁻¹, with 59% of its kinetic energy on In (30% on In1 and 29% on In2) and 38% on S (24% on S4); and the lowest mode of the waves that double the cell, at q = (1/2, 0, 1/2), is 14 cm⁻¹, with 51% of its kinetic energy on S (29% on S4), 34% on Te and 16% on In (12% on In1). Under 40 cm⁻¹ the fit can be off by tens of cm⁻¹, and can hide a weak instability.", "At 600 K its phonons are strongly damped. Heat then also shifts their frequencies, which is left out, and can change the value by a third or more.", "A separate calculation of its harmonic spectrum, by frozen waves, found no imaginary mode at its own wavevectors."]}, "run_times": {"this_property": ["Drawing of randomly displaced supercells: 2 s on 4 vCPUs (AMD EPYC).", "r²SCAN+rVV10 single point, 274 runs: from 6 s (24 atoms, 12 k-points) to 26 s (40 atoms, 9 k-points) on 16 vCPUs, summing to 52 min.", "r²SCAN+rVV10 single point, 26 runs (24 atoms, 9 k-points): 17 to 22 s each on 4 vCPUs (AMD EPYC), summing to 8.6 min.", "r²SCAN DFPT permittivity and Born charges with their ground state (8 atoms, 80 k-points, further k-points of its own for the field's response): 38 s on 16 vCPUs (AMD EPYC).", "phono3py and FourPhonon, phonon Boltzmann transport with three-phonon scattering and randomly sampled four-phonon processes, after a fit of force constants to given forces (8 atoms, 1,331 three-phonon q-points): 12 min on 16 vCPUs (AMD EPYC).", "Together these used 18 vCPU-hours."]}}